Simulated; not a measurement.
{"formula": "Sr5Zn2Sn5", "space_group": "C2/m", "property": "plasma frequency and Fermi velocity", "method": {"name": "r²SCAN", "program": "The DFT code and BoltzTraP2 26.3.1", "known_error": "In our tests on 28 metals, its plasma frequencies missed the measured ones by 13% in the median and were mostly too high, most of all in the magnets Fe and FeSn, at 1.7 and 2.6 times the measured."}, "notes": ["BoltzTraP2 interpolated the bands from 1130 irreducible k-points. The sums over the Fermi surface are at 300 K, without spin–orbit coupling. The plasma frequency is Drude's, unscreened. All electrons are taken to have one mean free path λ, which isn't calculated. Correlations that make electrons heavier are left out."], "values": {"plasma_frequency_eV": 2.18, "rms_fermi_velocity_1e5_m_per_s": 3.93, "resistivity_times_mean_free_path_1e-16_ohm_m2": 46.5, "lowest_plasma_frequency_eV": 0.5, "highest_plasma_frequency_eV": 3.5, "resistivity_times_mean_free_path_along_best_axis_1e-16_ohm_m2": 18.7, "resistivity_times_mean_free_path_along_worst_axis_1e-16_ohm_m2": 610}, "structure": {"cell": {"a": 17.185, "b": 4.553, "c": 12.935, "beta": 131.01}, "sites": [["Sr", "2a", 0, 0, 0], ["Sr", "4i", 0.1122, 0, 0.4267], ["Sr", "4i", 0.2011, 0, 0.824], ["Zn", "4i", 0.36, 0, 0.7401], ["Sn", "2d", 0, 0.5, 0.5], ["Sn", "4i", 0.2439, 0, 0.313], ["Sn", "4i", 0.4453, 0, 0.1633]], "relaxed_in": "r²SCAN", "starting_structure": "a calculated one from the Alexandria database"}, "ground_state": {"method": "r²SCAN", "program": "dft", "energy_above_hull_meV_per_atom": 107, "magnetic_order": "none"}, "notes_on_the_results": {"notes": ["The plasma frequency is 3.50 eV along b, 1.33 at 10° from a and 0.50 at 10° from the normal to the ab plane, with a root mean square of 2.18. On their own k-mesh, these sums have 0.37 states per eV and atom at the Fermi level.", "The resistivity times λ is 18.7 × 10⁻¹⁶ Ω m² along b, 106 at 13° from a and 610 at 13° from the normal to the ab plane, with a harmonic mean of 46.5."]}, "run_times": {"this_property": ["r²SCAN single point with band energies, 7 runs (12 atoms, 120 k-points): from 11 s (bands at 58 k-points) to 2.4 min (bands at 1,130 k-points) on 16 vCPUs, summing to 4.7 min.", "BoltzTraP2, band interpolation and Boltzmann transport, 4 runs (12 atoms, 6 bands): from 3 s (58 irreducible k-points) to 9 s (1,130 irreducible k-points) on 4 vCPUs (AMD EPYC), summing to 20 s.", "Together these used 76 vCPU-minutes."]}}